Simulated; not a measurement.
{"material": "an amorphous solid of 69.1% In₂O₃, 14.1% SnO₂, 16.7% ZnO by moles", "nominal_atomic_percent": {"In": 32.8, "O": 59.88, "Sn": 3.36, "Zn": 3.97}, "how_its_cells_were_made": "The learned potential PET-MAD-S 1.6 cooled 6 melts of about 99 atoms (starting temperature 3000 to 3700 K) at 67 to 81 K/ps, with its pressure corrected to DFT's, to 45% of their starting temperature, and then to 300 K in a few ps. VASP, in r²SCAN+rVV10 without spin, then relaxed each glass's atoms and volume at 0 K. Springs kept the hot anions from pairing. So fast a quench leaves more disorder than a real glass has, and the composition may really crystallise or unmix.", "cell": "Number 4 of 6. One cell's values scatter about the glass's.", "atoms_in_the_cell": {"In": 34, "O": 61, "Sn": 3, "Zn": 4}, "structure": {"method": "A learned potential's quench, last relaxed in r²SCAN+rVV10 by our DFT code.", "cubic_cell_side_angstrom": 11.053, "positions_angstrom": {"In": [[9.44, 8.71, 10.37], [5.92, 2.88, 8.22], [3.94, 7.01, 4.39], [10.69, 5.49, 9.88], [9.51, 2.55, 8.18], [1.55, 8.28, 9.05], [2.89, 2.09, 5.94], [0.09, 3.61, 1.84], [3.58, 3.46, 2.68], [9.69, 8.21, 7.11], [0.9, 0.49, 0.19], [7.07, 5.89, 8.87], [8.06, 3.61, 10.96], [3.6, 11.03, 9.06], [10.94, 6.77, 4.35], [2.2, 9.07, 5.98], [6.05, 8.64, 10.21], [3.32, 5.77, 10.09], [4.47, 10.74, 4.51], [5.43, 6.06, 1.94], [1.58, 5.47, 6.83], [0.24, 11.02, 8.05], [7.42, 0.02, 8.88], [1.64, 0.87, 3.35], [9.92, 9.54, 2.97], [1.84, 2.78, 9.06], [4.9, 8.02, 7.37], [4.6, 2.94, 10.76], [6.66, 9.16, 2.26], [6.43, 1.38, 2.9], [8.1, 4.07, 3.18], [5.11, 4.39, 5.67], [3.48, 8.9, 1.3], [8.73, 5.21, 6.39]], "O": [[6.72, 4.53, 7.12], [7.29, 5.18, 1.59], [6.43, 0.23, 4.67], [4.98, 2.35, 6.44], [0.57, 4.25, 8.32], [4.89, 10.3, 2.48], [2.78, 1.52, 10.57], [2.22, 10.7, 1.69], [6.31, 4.06, 9.97], [9.83, 3.04, 3.44], [7.76, 2.33, 1.57], [3.76, 1.74, 3.98], [4.33, 10.03, 10.76], [4.91, 2.07, 1.57], [3.66, 3.87, 9.13], [4.28, 8.88, 5.41], [10.69, 0.25, 3.79], [8.41, 1.64, 10.07], [8.46, 8.1, 2.33], [5.45, 7.92, 0.99], [2.45, 6.56, 8.36], [10.62, 7.44, 8.97], [7.97, 6.99, 7.24], [8.73, 5.71, 4.32], [10.18, 10.16, 0.72], [0.53, 9.16, 7.13], [6.09, 9.52, 8.3], [9.41, 3.31, 6.2], [9.29, 9.9, 8.56], [1.4, 5.19, 0.07], [8.89, 4.53, 9.0], [7.55, 1.65, 7.56], [3.13, 7.16, 2.43], [7.56, 10.13, 10.85], [2.43, 10.87, 5.04], [9.46, 8.4, 4.92], [1.87, 2.59, 2.04], [7.96, 10.87, 2.45], [2.33, 7.7, 11.01], [4.16, 4.76, 0.83], [9.73, 4.56, 0.61], [2.33, 1.15, 7.73], [1.13, 2.36, 4.85], [1.37, 10.26, 9.68], [0.5, 8.19, 2.87], [5.34, 1.27, 9.42], [6.03, 7.48, 3.57], [5.18, 6.88, 9.23], [10.67, 6.18, 6.34], [4.85, 6.39, 6.14], [7.83, 7.26, 10.38], [10.54, 1.69, 1.07], [4.59, 4.97, 3.65], [2.97, 4.18, 6.03], [10.45, 7.13, 0.48], [1.95, 7.08, 5.29], [0.62, 5.42, 2.85], [0.04, 1.66, 9.33], [3.23, 9.24, 7.93], [6.69, 3.05, 4.3], [10.1, 0.91, 6.7]], "Sn": [[10.29, 1.91, 5.01], [8.8, 0.66, 0.78], [1.17, 6.79, 1.46]], "Zn": [[8.68, 6.51, 1.12], [7.85, 7.43, 4.24], [3.94, 0.49, 1.02], [6.83, 1.71, 5.79]]}}, "density": {"method": "The volume that VASP's r²SCAN+rVV10 gave after the learned potential's quench.", "known_error": "It was 4% from the measured density (root mean square) in 45 oxide glasses and dense films.", "g_per_cm3": 6.76}, "thermal_conductivity": {"method": "Calculated by the harmonic theory of Allen and Feldman, in r²SCAN+rVV10 without spin, by our plane-wave PAW DFT code. That relaxed the cell's atoms again at its volume, to 0.003 eV/Å, and found its force constants by perturbation theory, at 500 eV and Γ. They were interpolated to 4×4×4 wavevectors, with the long-ranged forces of the Born charges. A mode's diffusivity sums its couplings to the others by the heat flux, and we gave that sum's delta function a Gaussian's standard deviation of 0.98 meV, which is four spacings of the lower half of the modes. The modes have Bose–Einstein statistics, and the structure is frozen at every temperature. Anharmonicity, the long free paths of sound waves, any electrons' heat and a film's interfaces are left out.", "known_error": "It usually reads low, and it failed its check on films. For about 55 bulk oxide glasses at room temperature, it gave a median 0.8 of the measured value, and 0.65 to 1.1 for eight in ten. About a quarter of those were measured as diffusivities, which we multiplied by our own heat capacities. For 19 oxide and nitride films the median was 0.8 too, but that range was 0.5 to 1.6, and it predicted the changes between one laboratory's films no better than assuming none. In–Zn and In–Ga–Zn oxides read 0.45 to 0.75, and no oxide of Hf or Zr could be checked. Other temperatures are nearly unchecked, and the cold values can be much lower still, as Si₃N₄'s was at 100 K.", "cautions": ["Some of these results are doubtful; see the notes after them."], "at_300_k_w_per_m_k": 0.806, "along_x_y_and_z_at_300_k_w_per_m_k": [0.728, 0.872, 0.818], "by_temperature_w_per_m_k": {"100 K": 0.451, "150 K": 0.595, "200 K": 0.694, "250 K": 0.761, "300 K": 0.806, "400 K": 0.86, "500 K": 0.889, "600 K": 0.906}, "notes_on_the_results": {"cautions": ["In this cell, the Bragg reflections are near or over our limit for a glass, so there may be some crystalline order."]}}, "dielectric_response": {"method": "Perturbation theory in r²SCAN+rVV10 by our DFT code, on a shifted 2×2×2 mesh, with the ions' part from the harmonic modes at Γ. One soft mode can dominate that part in a cell.", "known_error": "These weren't themselves checked against measurements. In 356 oxide cells both constants were a median 2% above those of a method in VASP, whose static constant erred by about 25% against measured oxides. That one was 1.6 to 1.8 times too high for five of nine films with much La or Zr, and only 0.4 to 0.6 of the four highest measured constants, those of Nb₂O₅, SrTa₂O₆, LaLuO₃ and a bismuth borate.", "electronic_dielectric_constant": 4.47, "static_dielectric_constant": 15.0, "mean_born_charges_e": {"In": 3.26, "O": -2.15, "Sn": 3.94, "Zn": 2.09}}, "run_times": ["r²SCAN+rVV10 relaxation, perturbation theory with a field and Allen–Feldman sums in our DFT code (102 atoms): 727 s on 16 vCPUs (AMD EPYC)."]}